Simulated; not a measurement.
{"material": "amorphous SiO₂/largely crystalline HfO₂ with an oxide layer of 75% Gd and 25% Mg", "family": "dipole layers between amorphous silica and largely crystalline hafnia", "design": {"dopant": "Gd", "codopant": "Mg", "share": 25}, "added_cations_1e14_per_cm2": {"Gd": 5.44, "Mg": 1.81}, "method": "Learned potentials made this structure. NEP89 quenched the two films, and PET-MAD relaxed them, and then, with every mass set to 25 u, melted the middle of the stack at 5000 K, held it at 3200 K for 4.5 ps, cooled it to 1400 K in 9 ps and then to 100 K, and relaxed it. r²SCAN in VASP at 420 eV (PAW, Γ point, dipole correction) then relaxed it for up to 12 steps, towards 0.12 eV/Å. Atoms tagged 0 stayed where the potentials put them, and those tagged 2 moved as one body. A threshold shift is the vacuum step of a blank, which is the same stack with a layer of HfO₂, less this stack's. The learned potential is poor for open 4f shells, so it melted Y in place of Gd, and only the DFT relaxation tells the two apart. There Gd is trivalent, with its 4f electrons held in the core, so their levels are left out of the gap. Our DFT code has no PAW file of Eu, Gd or Yb with 4f in the core, so VASP calculated these cells. The undoped ones are our DFT code's.", "check_against_measurements": "This method missed its check: for six elements, differences between mean shifts were 0.32 V off, where 0.25 was allowed and predicting no change gives 0.44. That supports a large change's direction, and not its size. The other quantities are unchecked. Measured with Gd alone, in other stacks: about −0.35 V from a cap of unknown dose, though +0.11 V without the gate's silicon overlayer (Caraveo-Frescas et al., Applied Physics Letters, 2012).", "limits": "There is no silicon channel, gate metal or fixed charge, and the layer was put at the interface by hand. The potentials have no explicit long-range electrostatics. PET-MAD's energies favour large dipoles more than r²SCAN's do, so it probably exaggerates differences between layers. The slab's free faces can set its gap. The melt's height is fixed by an assumed volume for each oxide, which the added thickness mostly repeats.", "note": "This is one small glass. Its step scatters from glass to glass by 0.6 to 1.2 V, depending on the layer, so only the mean of many is a prediction. A state's shares are of its weight inside VASP's PAW spheres, and another division would give other shares.", "zero_of_the_shifts": "The blank only adds HfO₂ to HfO₂, which should shift nothing, yet its vacuum step lies 0.26 ± 0.05 V from that of the stack with no layer, for an unknown cause. So the zero of these shifts is unsure by about that much, and those from the blank were mostly more negative than the measured ones.", "threshold_shift_of_all_cells_V": {"mean": -0.456, "standard_error": 0.075, "cells": 126, "mean_from_the_stack_with_no_layer": -0.186}, "r2SCAN": {"vacuum_step_hafnia_less_silica_eV": -0.549, "slab_gap_eV": 4.252, "highest_filled_state_shares": {"Si": 0.0, "O": 0.95, "Hf": 0.05, "Gd": 0.0, "Mg": 0.0}, "lowest_empty_state_shares": {"Si": 0.11, "O": 0.34, "Hf": 0.17, "Gd": 0.36, "Mg": 0.02}, "threshold_shift_V": -1.472, "largest_force_left_eV_per_angstrom": 0.61, "dopants": {"Gd": {"effective_coordination_number": 5.26, "oxygen_bond_angstrom": 2.292, "share_of_its_oxygens_on_Si": 0.52, "share_of_its_oxygens_on_Hf": 0.48}, "Mg": {"effective_coordination_number": 3.67, "oxygen_bond_angstrom": 1.97, "share_of_its_oxygens_on_Si": 0.88, "share_of_its_oxygens_on_Hf": 0.25}}, "Si_O_Si_bridges": 40, "oxygens_on_one_Si": 16, "O_O_bonds": 0}, "structure_from_the_learned_potentials": {"cell_angstrom": [10.5, 10.5, 29.0], "elements": "Si O O Si O O Si O O O O O O O O O O O Si Si O Si O O O O Si Si O O Si O O Si Si O Si O Si Si O O O O Si Si O O O O O O O Si Si O O O Si Si Si O O Si O O O Si O O O Si O Hf Hf O Hf O O O Hf O O Hf O O O O O O Hf Hf Hf O O O O Hf O Hf Hf O O Hf Hf O O Hf O Hf Hf O Hf O Hf O Hf O O O O O Hf O O Hf O O O Hf O O O O O O O O O O O Hf O Hf O O Gd O O O Gd O Gd O Mg Gd O Gd Mg Gd O O O", "tags": "1101100101110010011011110110010001000101000001111001001000110110100010101112221221122122211212112222111212211222211211112211221211212112212211121111111111111111111", "positions_angstrom": [[4.631, 8.009, 10.277], [3.623, 6.865, 9.717], [6.627, 9.704, 5.45], [0.494, 2.23, 9.677], [6.309, 9.642, 12.581], [6.718, 4.893, 7.644], [4.509, 2.993, 8.357], [5.866, 2.878, 9.219], [7.6, 8.615, 7.741], [4.323, 8.846, 14.217], [6.438, 7.28, 13.866], [6.699, 10.372, 10.007], [5.556, 5.339, 5.306], [1.045, 4.351, 5.967], [3.999, 9.575, 9.876], [8.348, 3.036, 8.307], [1.243, 9.675, 5.581], [7.302, 4.523, 10.346], [0.016, 6.384, 13.021], [0.204, 8.68, 6.357], [4.609, 7.835, 11.871], [6.333, 0.416, 11.548], [9.339, 0.377, 16.016], [0.964, 5.566, 14.058], [4.457, 6.346, 7.426], [9.85, 3.111, 10.484], [4.207, 4.453, 14.76], [7.862, 9.688, 6.526], [9.864, 2.401, 6.27], [10.152, 5.318, 11.855], [4.021, 10.445, 8.466], [7.293, 3.114, 5.858], [2.915, 6.08, 5.333], [9.527, 3.802, 11.914], [3.371, 5.82, 8.489], [4.822, 3.277, 6.777], [7.117, 3.914, 8.887], [0.804, 7.598, 12.308], [1.555, 5.878, 6.223], [5.487, 8.347, 13.173], [3.652, 4.265, 8.906], [3.831, 10.454, 5.346], [1.917, 5.953, 7.804], [3.85, 1.557, 8.556], [6.113, 4.17, 6.305], [2.828, 9.436, 14.243], [6.175, 7.913, 9.759], [9.299, 6.943, 13.959], [4.907, 1.247, 11.551], [1.891, 1.73, 6.199], [5.171, 9.845, 7.485], [1.741, 1.871, 10.609], [8.015, 0.734, 7.015], [0.844, 2.901, 6.703], [0.835, 9.207, 12.14], [9.223, 9.119, 5.848], [2.683, 10.059, 7.631], [0.941, 3.118, 8.317], [10.316, 9.713, 9.326], [7.338, 9.005, 9.335], [2.395, 0.167, 6.144], [10.366, 2.89, 12.968], [7.367, 1.543, 12.057], [8.362, 2.306, 6.836], [3.241, 3.351, 13.96], [4.749, 7.971, 5.427], [0.517, 7.113, 5.965], [4.431, 6.442, 5.812], [8.898, 9.057, 9.857], [0.293, 8.938, 7.964], [10.28, 0.826, 9.11], [5.069, 9.499, 5.885], [7.709, 7.383, 19.822], [6.549, 2.171, 19.549], [9.018, 0.569, 18.083], [3.77, 9.138, 21.874], [4.887, 7.39, 22.163], [6.252, 0.387, 23.635], [5.233, 5.552, 18.043], [3.768, 5.644, 21.875], [4.885, 0.389, 22.16], [10.327, 2.265, 17.997], [0.95, 2.845, 15.343], [7.551, 9.132, 23.264], [3.77, 2.141, 21.873], [2.412, 7.313, 19.8], [9.02, 5.636, 21.875], [6.296, 2.133, 21.677], [8.695, 0.383, 23.686], [10.48, 5.487, 17.968], [2.683, 2.152, 15.732], [2.302, 9.137, 23.268], [1.309, 5.543, 19.516], [3.446, 3.891, 23.687], [3.543, 5.856, 15.113], [5.173, 3.909, 20.024], [8.695, 3.881, 23.685], [4.885, 3.892, 22.161], [8.7, 7.385, 23.692], [7.547, 2.132, 23.261], [3.922, 0.336, 18.534], [2.898, 0.36, 15.015], [2.561, 1.875, 17.737], [2.3, 2.139, 23.263], [6.668, 9.149, 19.566], [1.004, 3.889, 23.637], [9.022, 9.132, 21.874], [1.434, 9.106, 19.643], [8.673, 4.016, 15.908], [10.139, 7.384, 22.166], [10.135, 3.884, 22.162], [1.051, 9.128, 21.684], [7.55, 5.634, 23.264], [10.447, 0.195, 19.628], [9.166, 7.281, 18.287], [3.451, 7.391, 23.694], [1.195, 2.143, 19.489], [10.357, 7.815, 16.74], [5.039, 2.082, 18.206], [5.189, 0.364, 20.102], [6.298, 9.131, 21.68], [6.258, 7.385, 23.637], [4.023, 3.949, 18.279], [2.455, 3.791, 19.599], [6.254, 3.888, 23.635], [2.299, 5.64, 23.267], [2.619, 9.256, 18.006], [1.046, 2.133, 21.679], [7.791, 2.146, 17.833], [9.0, 3.936, 17.988], [6.298, 5.634, 21.679], [7.694, 3.926, 19.61], [1.048, 5.633, 21.681], [10.44, 3.867, 20.023], [10.43, 7.496, 19.873], [3.446, 0.39, 23.685], [9.019, 2.132, 21.871], [5.222, 7.4, 20.03], [1.008, 7.384, 23.642], [1.004, 0.389, 23.636], [8.261, 9.122, 18.03], [6.575, 5.679, 19.555], [10.265, 9.922, 13.075], [10.136, 0.383, 22.162], [7.9, 5.78, 17.842], [2.61, 5.603, 17.814], [9.406, 2.289, 14.846], [5.288, 9.305, 18.077], [8.143, 4.036, 12.838], [1.696, 8.492, 14.911], [1.532, 6.419, 15.98], [2.464, 0.442, 19.944], [3.994, 7.428, 18.265], [4.16, 3.563, 16.199], [3.058, 0.645, 11.244], [6.231, 3.332, 11.869], [5.645, 4.392, 13.986], [7.561, 5.514, 14.474], [1.422, 3.769, 13.574], [9.872, 9.004, 14.993], [0.888, 9.486, 10.543], [2.357, 9.772, 12.643], [7.685, 0.451, 19.718]]}, "structure_after_r2SCAN": {"cell_angstrom": [10.5, 10.5, 29.0], "elements": "Si O O Si O O Si O O O O O O O O O O O Si Si O Si O O O O Si Si O O Si O O Si Si O Si O Si Si O O O O Si Si O O O O O O O Si Si O O O Si Si Si O O Si O O O Si O O O Si O Hf Hf O Hf O O O Hf O O Hf O O O O O O Hf Hf Hf O O O O Hf O Hf Hf O O Hf Hf O O Hf O Hf Hf O Hf O Hf O Hf O O O O O Hf O O Hf O O O Hf O O O O O O O O O O O Hf O Hf O O Gd O O O Gd O Gd O Mg Gd O Gd Mg Gd O O O", "tags": "1101100101110010011011110110010001000101000001111001001000110110100010101112221221122122211212112222111212211222211211112211221211212112212211121111111111111111111", "positions_angstrom": [[4.677, 7.996, 10.258], [3.64, 6.868, 9.708], [6.627, 9.704, 5.45], [0.5, 2.266, 9.674], [6.435, 9.552, 12.516], [6.718, 4.893, 7.644], [4.509, 2.993, 8.357], [5.861, 2.895, 9.223], [7.6, 8.615, 7.741], [4.515, 8.653, 14.149], [6.723, 7.205, 13.751], [6.791, 10.396, 10.008], [5.556, 5.339, 5.306], [1.045, 4.351, 5.967], [4.041, 9.571, 9.871], [8.348, 3.036, 8.307], [1.243, 9.675, 5.581], [7.368, 4.512, 10.339], [0.112, 6.344, 12.884], [0.204, 8.68, 6.357], [4.751, 7.716, 11.831], [6.446, 0.377, 11.574], [9.471, 0.287, 15.646], [1.319, 5.461, 13.519], [4.457, 6.346, 7.426], [9.831, 3.249, 10.273], [4.343, 4.461, 14.434], [7.862, 9.688, 6.526], [9.864, 2.401, 6.27], [9.907, 5.535, 11.674], [4.021, 10.445, 8.466], [7.293, 3.114, 5.858], [2.915, 6.08, 5.333], [9.434, 3.96, 11.681], [3.371, 5.82, 8.489], [4.822, 3.277, 6.777], [7.117, 3.914, 8.887], [0.66, 7.721, 12.262], [1.555, 5.878, 6.223], [5.693, 8.212, 13.102], [3.652, 4.265, 8.906], [3.831, 10.454, 5.346], [1.917, 5.953, 7.804], [3.85, 1.557, 8.556], [6.113, 4.17, 6.305], [3.051, 9.303, 14.076], [6.212, 7.93, 9.723], [9.686, 6.716, 14.223], [5.018, 1.199, 11.553], [1.891, 1.73, 6.199], [5.171, 9.845, 7.485], [1.758, 1.934, 10.639], [8.015, 0.734, 7.015], [0.844, 2.901, 6.703], [0.935, 9.297, 12.082], [9.223, 9.119, 5.848], [2.683, 10.059, 7.631], [0.941, 3.118, 8.317], [10.346, 9.737, 9.314], [7.387, 9.012, 9.337], [2.395, 0.167, 6.144], [10.429, 3.052, 12.578], [7.47, 1.473, 12.194], [8.362, 2.306, 6.836], [3.489, 3.387, 13.474], [4.749, 7.971, 5.427], [0.517, 7.113, 5.965], [4.431, 6.442, 5.812], [8.948, 9.054, 9.851], [0.293, 8.938, 7.964], [10.3, 0.852, 9.115], [5.069, 9.499, 5.885], [7.937, 7.16, 19.276], [6.762, 1.979, 18.968], [9.246, 0.384, 17.66], [4.022, 8.917, 21.26], [5.139, 7.169, 21.549], [6.504, 0.166, 23.021], [5.462, 5.276, 17.448], [4.02, 5.422, 21.26], [5.137, 0.168, 21.546], [10.582, 2.029, 17.515], [1.134, 2.546, 14.73], [7.803, 8.911, 22.65], [4.022, 1.92, 21.258], [2.614, 7.128, 19.082], [9.272, 5.415, 21.261], [6.548, 1.912, 21.063], [8.947, 0.162, 23.071], [10.677, 5.409, 17.357], [2.867, 2.066, 15.255], [2.554, 8.916, 22.653], [1.527, 5.347, 18.967], [3.698, 3.67, 23.073], [3.708, 5.867, 14.833], [5.426, 3.698, 19.452], [8.947, 3.66, 23.07], [5.137, 3.67, 21.546], [8.952, 7.164, 23.077], [7.799, 1.911, 22.647], [4.163, 0.126, 17.907], [3.24, 0.243, 14.784], [2.799, 1.823, 17.238], [2.551, 1.918, 22.648], [6.865, 8.941, 18.976], [1.255, 3.668, 23.022], [9.274, 8.911, 21.26], [1.569, 8.838, 18.83], [8.987, 3.693, 15.51], [10.391, 7.163, 21.552], [10.387, 3.663, 21.547], [1.302, 8.907, 21.069], [7.802, 5.412, 22.65], [10.639, 0.015, 19.184], [9.371, 7.105, 17.869], [3.703, 7.17, 23.079], [1.481, 1.91, 18.956], [10.921, 8.116, 16.963], [5.278, 1.89, 17.618], [5.393, 0.14, 19.487], [6.55, 8.91, 21.065], [6.51, 7.164, 23.023], [4.193, 3.709, 17.806], [2.677, 3.586, 19.169], [6.505, 3.666, 23.021], [2.551, 5.418, 22.652], [2.943, 9.074, 17.346], [1.298, 1.912, 21.065], [8.05, 1.969, 17.378], [9.312, 3.681, 17.517], [6.55, 5.413, 21.064], [7.92, 3.785, 19.02], [1.3, 5.412, 21.067], [10.649, 3.716, 19.393], [10.635, 7.146, 19.428], [3.698, 0.169, 23.071], [9.271, 1.911, 21.257], [5.462, 7.184, 19.382], [1.26, 7.163, 23.028], [1.256, 0.168, 23.022], [8.475, 8.899, 17.452], [6.773, 5.473, 18.957], [10.47, 10.13, 13.047], [10.388, 0.162, 21.547], [8.108, 5.669, 17.146], [2.791, 5.28, 17.299], [9.408, 1.999, 14.166], [5.56, 9.12, 17.467], [8.164, 3.966, 12.747], [1.866, 8.399, 14.684], [1.625, 6.255, 15.603], [2.654, 0.19, 19.245], [4.255, 7.211, 17.537], [4.294, 3.464, 15.748], [3.151, 0.694, 11.2], [6.23, 3.323, 11.885], [5.835, 4.442, 13.822], [7.735, 5.401, 14.656], [1.634, 3.615, 13.047], [10.124, 8.928, 14.917], [0.963, 9.541, 10.485], [2.529, 9.692, 12.499], [7.863, 0.228, 19.173]]}, "run_times": ["melt and quench of 2 cells with the learned potential PET-MAD, 64 runs (163 atoms): 2,871 to 4,697 s each on 4 vCPUs (AMD EPYC).", "r²SCAN relaxation in VASP, 126 runs (163 atoms): 988 to 4,144 s each on 16 vCPUs (AMD EPYC, Intel Xeon).", "HSE06 single point in VASP, 4 runs (163 atoms): 1,244 to 1,640 s each on 16 vCPUs (AMD EPYC, Intel Xeon)."]}